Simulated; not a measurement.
{"guest": "Ge", "face": "CoSi₂(110)", "about": "Ge in place of Co, from the face inwards. That bears on whether it gathers at the face of a growing film of CoSi2, or is buried in it. The face was cut from the crystal with a = 5.35 Å, with Co and Si outermost.", "method": "Plane-wave PAW DFT in VASP 6.6.1, with its usual datasets at 450 eV. rev-vdW-DF2 made the structures, from the proposals of the learned potential PET-MAD. RPBE, BEEF-vdW and r²SCAN+rVV10 are single points on those, with all lengths scaled to each one's own lattice. The face is an ideal one, in a small cell with no other defect, and energies are electronic unless they say otherwise. The slab is Co24Si48, 9.5 Å thick with its lowest 24 atoms held, in a cell of 0.81 nm² by 23 Å. Its k-mesh is 2×2 shifted for structures and 4×4 shifted for energies, which are extrapolated from a Gaussian smearing of 0.2 eV, and have a dipole correction. The slab's runs have no spin, and each state was tested for a magnet from one start in rev-vdW-DF2. Against rev-vdW-DF2's, lengths are +0.7% in RPBE, +0.2% in BEEF-vdW, -0.7% in r²SCAN+rVV10. The guest is counted from solid Ge, and the atom that it replaces from ferromagnetic solid Co, which needn't be in equilibrium with this compound.", "search": "One Co atom was replaced in each of 3 of its planes. At each site, PET-MAD relaxed 32 starts up to 1.5 Å off the site, and DFT the lowest one or two that stayed within 2.4 Å of it and left the other atoms on theirs. Any structure in which whole planes of the film had slid was set aside, even if lower, since these values are for the unfaulted film. The guest may be lower between the atoms, on top of the face, or where a neighbour has filled the site, none of which is sought here, and nor is any barrier.", "known_errors": ["Our check against measurements, mostly quoted ones, had only lone atoms in pure metals, with no halogen and only two on a lattice site. It added the interstitials' zero-point energies. For the deepest H's energy against the enthalpy of solution in the bulk, in 14 cases (H), rev-vdW-DF2 was off by a mean 0.11 eV (24% of their mean size), and by 21% in the changes between them, which met our mark. The first figure is 42% in RPBE, 52% in BEEF-vdW and 23% in r²SCAN+rVV10. For the face's state against the deepest, beside the enthalpy of segregation, in 15 cases (C, S, Si and H), rev-vdW-DF2 was off by a mean 0.29 eV (23% of their mean size), and by 56% in the changes between them, which missed our mark. The first figure is 25% in RPBE, 25% in BEEF-vdW and 30% in r²SCAN+rVV10. Those on a lattice site were off by 0.70 eV (50%) and 0.75 eV (79%), against measurements that we had marked beforehand as weak.", "In random samples, the differences between a case's states and tops moved by a mean 0.01 eV (1% of their mean size) and at most 0.10 eV, in 174 cases, with two more k-points each way in rev-vdW-DF2. Lone atoms' formation energies then moved by a mean 0.01 eV (1% of their mean size) and at most 0.14 eV, in 171 cases. The Bader charges' grid wasn't tested.", "Our DFT code, a second code with its own datasets, differed on the energies between states and tops by a mean 0.02 eV (1% of their mean size) and at most 0.14 eV, in 122 cases, and in r²SCAN+rVV10 by a mean 0.02 eV (1% of their mean size) and at most 0.15 eV, in 122 cases. It didn't repeat the formation energies.", "On lattice sites, a larger slab moved those differences in rev-vdW-DF2 by a mean 0.11 eV (13% of their mean size) and at most 0.53 eV, in 18 cases, and the formation energies by a mean 0.09 eV (5% of their mean size) and at most 0.59 eV, in 20 cases.", "Between the atoms, a larger slab moved those differences in rev-vdW-DF2 by a mean 0.08 eV (4% of their mean size) and at most 0.37 eV, in 9 cases, and the formation energies by a mean 0.05 eV (4% of their mean size) and at most 0.20 eV, in 9 cases.", "With three times the starts, on the same potential, 1 of 119 states and 1 of 15 tops were new or over 0.05 eV lower."], "sites": [{"site_under_the_outermost_atoms_Å": 0.0, "the_guest_lies": "in the site", "formation_energy_eV": {"rev-vdW-DF2": 0.46, "RPBE": 0.58, "BEEF-vdW": 0.53, "r²SCAN+rVV10": 0.34, "range": "0.24 eV, 50% of their mean size", "signs": "agree"}, "energy_over_that_at_3.8_Å_eV": {"rev-vdW-DF2": -2.01, "RPBE": -1.84, "BEEF-vdW": -1.96, "r²SCAN+rVV10": -2.02, "range": "0.18 eV, 9% of their mean size", "signs": "agree"}, "in_rev-vdW-DF2": {"move_off_the_site_Å": 0.52, "height_over_the_clean_face's_outermost_atoms_Å": 0.52, "nearest_neighbours_Å": {"Si": [2.63, 2.63, 2.63, 2.63, 2.71, 2.71]}, "bader_charge_e": -0.2, "largest_move_of_a_film_atom_Å": 0.32, "it_and_its_neighbours_Å": "Ge 0.00 0.00 0.52; Si 0.85 -2.45 0.09; Si 2.59 0.01 0.09; Si -2.59 -0.01 0.09; Si -0.85 2.45 0.09; Si 0.75 1.06 -1.86; Si -0.75 -1.06 -1.86"}}, {"site_under_the_outermost_atoms_Å": 1.9, "the_guest_lies": "in the site", "formation_energy_eV": {"rev-vdW-DF2": 2.25, "RPBE": 2.31, "BEEF-vdW": 2.33, "r²SCAN+rVV10": 2.21, "range": "0.12 eV, 5% of their mean size", "signs": "agree"}, "energy_over_that_at_3.8_Å_eV": {"rev-vdW-DF2": -0.22, "RPBE": -0.11, "BEEF-vdW": -0.15, "r²SCAN+rVV10": -0.16, "range": "0.11 eV, 69% of their mean size", "signs": "agree"}, "in_rev-vdW-DF2": {"move_off_the_site_Å": 0.2, "height_over_the_clean_face's_outermost_atoms_Å": -1.73, "nearest_neighbours_Å": {"Si": [2.53, 2.53, 2.53, 2.53, 2.55, 2.55, 2.57, 2.57]}, "bader_charge_e": -0.65, "largest_move_of_a_film_atom_Å": 0.46, "it_and_its_neighbours_Å": "Ge 0.00 0.00 -1.73; Si 2.53 0.01 -1.80; Si -0.83 2.39 -1.80; Si 0.83 -2.39 -1.80; Si -2.53 -0.01 -1.80; Si -0.81 -1.14 0.40; Si 0.81 1.14 0.40; Si 0.81 1.14 -3.89; Si -0.81 -1.15 -3.89"}}, {"site_under_the_outermost_atoms_Å": 3.8, "the_guest_lies": "in the site", "formation_energy_eV": {"rev-vdW-DF2": 2.47, "RPBE": 2.42, "BEEF-vdW": 2.48, "r²SCAN+rVV10": 2.37, "range": "0.11 eV, 5% of their mean size", "signs": "agree"}, "in_rev-vdW-DF2": {"move_off_the_site_Å": 0.14, "height_over_the_clean_face's_outermost_atoms_Å": -3.65, "nearest_neighbours_Å": {"Si": [2.52, 2.52, 2.52, 2.52, 2.56, 2.56, 2.58, 2.58]}, "bader_charge_e": -0.66, "largest_move_of_a_film_atom_Å": 0.38, "it_and_its_neighbours_Å": "Ge 0.00 0.00 -3.65; Si 0.84 -2.38 -3.77; Si -0.84 2.38 -3.77; Si -2.52 -0.01 -3.77; Si 2.52 0.01 -3.77; Si 0.82 1.16 -5.79; Si -0.82 -1.16 -5.79; Si -0.82 -1.16 -1.50; Si 0.82 1.16 -1.50"}}], "doubts": ["Some of these results are doubtful; see the notes after them."], "notes_on_the_results": {"doubts": ["The state at 1.9 Å isn't the lowest that was found. A structure with one of the film's atoms moved by over 1.5 Å lies 0.39 eV lower, in rev-vdW-DF2 on the structures' mesh, and such structures weren't sought for themselves."]}, "run_times": ["rev-vdW-DF2 single points on a crystal at several volumes in VASP, 3 runs (2 to 3 atoms): 390 to 756 s each on 16 vCPUs (AMD EPYC).", "RPBE single points on a crystal at several volumes in VASP, 3 runs (2 to 3 atoms): 37 to 76 s each on 16 vCPUs (AMD EPYC).", "BEEF-vdW single points on a crystal at several volumes in VASP, 3 runs (2 to 3 atoms): 399 to 445 s each on 16 vCPUs (AMD EPYC).", "r²SCAN+rVV10 single points on a crystal at several volumes in VASP, 3 runs (2 to 3 atoms): 148 to 214 s each on 16 vCPUs (AMD EPYC).", "a search with the learned potential PET-MAD, 4 runs (72 atoms): 59 to 88 s each on 16 vCPUs (AMD EPYC, Intel Xeon).", "rev-vdW-DF2 relaxation of a slab in VASP, with the learned potential PET-MAD choosing the steps, 6 runs (72 atoms): 256 to 556 s each on 16 vCPUs (AMD EPYC, Intel Xeon).", "rev-vdW-DF2 single point on a slab in VASP, with Bader's charges by critic2, 4 runs (72 atoms): 417 to 645 s each on 16 vCPUs (AMD EPYC, Intel Xeon).", "RPBE, BEEF-vdW and r²SCAN+rVV10 single points on a slab in VASP, 4 runs (72 atoms): 1,936 to 3,238 s each on 16 vCPUs (AMD EPYC).", "rev-vdW-DF2 test for spin in VASP, 4 runs (72 atoms): 918 to 1,620 s each on 16 vCPUs (AMD EPYC)."]}